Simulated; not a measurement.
{"formula": "Ba2TeO5", "space_group": "C2/c", "property": "refractive index and optical absorption", "method": {"name": "r²SCAN by independent particles, moved to HSE06's gap, without excitons, local fields, phonons or spin–orbit coupling", "program": "dft", "known_error": "In our tests on 54 crystals with direct gaps over 1.2 eV, it missed the refractive index measured below the gap by 3% on average, while Abbe numbers were about a quarter too high, and absorption near the edge was often only half the measured."}, "notes": ["If p, d or f levels of Te form a band edge, spin–orbit coupling mixes them, which can brighten a weak or forbidden transition, though not one that parity forbids, and can shrink the spread between polarisations.", "The remaining notes are on the crystal's structure and ground state.", "The gap in r²SCAN is typically 20 to 30% too narrow, by our tests."], "structure": {"cell": {"a": 13.034, "b": 6.119, "c": 7.661, "beta": 123.26}, "sites": [["Ba", "8f", 0.1624, 0.4948, 0.4803], ["Te", "4a", 0, 0, 0], ["O", "4e", 0, 0.8744, 0.25], ["O", "8f", 0.0543, 0.2797, 0.1232], ["O", "8f", 0.1664, 0.0958, 0.6262]], "relaxed_in": "r²SCAN", "starting_structure": "a calculated one from the Open Quantum Materials Database"}, "values": {"refractive_index_at_long_wavelengths": 1.91, "electronic_permittivity": 3.65, "refractive_index_at_589_nm": 1.94, "refractive_index_at_589_nm_by_polarisation": {"nearly perpendicular to the bc plane": 1.93, "at 9° from c": 1.95, "along b": 1.95}, "birefringence_at_long_wavelengths": 0.021, "birefringence_at_589_nm": 0.022, "abbe_number": 39, "onset_of_direct_absorption_at_1_per_μm_eV": 4.7, "onset_above_band_gap_eV": 0.37, "onset_of_direct_absorption_at_10_per_μm_eV": 5.37, "direct_absorption_at_589_nm_per_μm": 0, "efficiency_of_an_ideal_solar_cell_0.5_μm_thick_by_direct_absorption_percent": 0.0}, "ground_state": {"method": "r²SCAN", "program": "dft", "energy_above_hull_meV_per_atom": 38, "magnetic_order": "none"}, "notes_on_the_results": {"notes": ["Every transition is moved up by 1.05 eV, which makes the least direct gap 4.34 eV, as in HSE06. That is also its band gap.", "The transition across r²SCAN's least direct gap, at Γ, is forbidden or nearly so: its Kane energy 2|p|²/m is under 0.01 eV. The first transition at that point whose mean Kane energy is 1 eV or more lies 0.35 eV higher.", "Direct absorption that is under 1 per μm, but can still matter in a thick piece, begins at the least direct gap of 4.34 eV.", "Some polarisation reaches 1 per μm at 4.66 eV, and at 5.07 eV all of them do, a spread of 0.41 eV. The first polarisation lies at 15° from c and the last along b, 90° apart.", "Up to 11 eV, the mean ε₂, smoothed by 0.1 eV, has peaks of 1.9 at 5.8 eV and 7.1 at 9.8 eV.", "The onsets share the error of HSE06's gap. In our tests on crystals other than halides to which it gave 4 to 6 eV, HSE06 missed 14 measured band gaps by 0.4 eV on average, nearly always too narrow, and 28 edges of absorption by as much, either way."]}, "run_times": {"this_property": ["HSE06 single point with band energies (16 atoms, 3×3×3 k-mesh, bands at 6 k-points): 26 s on 16 vCPUs (AMD EPYC).", "r²SCAN single point with independent-particle optics, 2 runs (16 atoms, 72 k-points): 24 s (1 k-point for the optics, 47 empty bands) and 9.5 min (73 empty bands, k·p interpolation between the k-points) on 4 vCPUs (AMD EPYC).", "Together these used 46 vCPU-minutes."]}}